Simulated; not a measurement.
{"formula": "Ca2NiN2", "space_group": "I4/mmm", "property": "electric field gradients and quadrupole couplings", "method": {"name": "r²SCAN", "program": "our DFT code", "known_error": "In our tests on 74 crystals, none a known magnet or with a U, 83 quadrupole couplings lay typically 10% from the measured ones, but small ones can be far off, and in four salts with nearly degenerate d orbitals Fe's Mössbauer splittings were mostly 1.6 to 3 times too large."}, "notes": ["The gradients are for atoms at rest. Vzz is the tensor's principal value of largest size. A coupling is the size of eQVzz/h, for the isotope's tabulated quadrupole moment Q (Stone, IAEA, INDC(NDS)-0833, 2021).", "The gradient at Ni is less sure than the known error says. In our repeats of gradients over 0.3 × 10²¹ V/m² that passed our other checks, our DFT code's and VASP's sizes differed by over a quarter at 17 of 48 sites of Ni and 12 of 44 of Ir, against 4% of all others.", "The gradients are those of the magnetic state, whose order, uneven filling of the orbitals or slight distortion can give a site a gradient or an asymmetry that the structure's symmetry forbids. Where it makes a site's atoms differ, the largest is given. An NQR line leaves out the hyperfine field of that order, which would split it.", "The remaining notes are on the crystal's structure and ground state.", "r²SCAN can choose the wrong magnetic order, or give one to a crystal that really has none."], "caution": "The crystal's structure or ground state is in some doubt; see the notes after the results.", "values": {"sites": {"Ca": {"Vzz_1e21_V_per_m2": 2.97, "asymmetry": 0.02, "isotope": "43Ca", "quadrupole_coupling_size_MHz": 2.93, "highest_NQR_line_MHz": 0.628}, "Ni": {"Vzz_1e21_V_per_m2": -2.56, "asymmetry": 0.01, "isotope": "61Ni", "quadrupole_coupling_size_MHz": 10.0, "highest_NQR_line_MHz": 5.01}, "N": {"Vzz_1e21_V_per_m2": -2.28, "asymmetry": 0.04, "Vzz_axis": "along c (towards a neighbouring Ni)", "isotope": "14N", "quadrupole_coupling_size_MHz": 1.13, "highest_NQR_line_MHz": 0.857}}}, "structure": {"cell": {"a": 3.558, "c": 12.084}, "sites": [["Ca", "4e", 0, 0, 0.3473], ["Ni", "2a", 0, 0, 0], ["N", "4e", 0, 0, 0.1444]], "relaxed_in": "r²SCAN", "starting_structure": "a measured one from the Crystallography Open Database"}, "ground_state": {"method": "r²SCAN", "program": "our DFT code", "energy_above_hull_meV_per_atom": 0, "magnetic_order": "antiferromagnetic"}, "notes_on_the_results": {"notes": ["By Löwdin's projections, N's p orbital along the axis of Vzz holds 1.50 electrons, and the two across it 1.42 each on average. These counts move charge from anions to cations, so they compare only between sites with like neighbours, and to about 0.03 electron. So small an imbalance says little about the gradient.", "The remaining notes are on the crystal's structure and ground state.", "Without a U, the gap in r²SCAN of a compound with moments on an open d shell can be several times too narrow."]}, "run_times": {"this_property": ["Our DFT code, r²SCAN single point with electric field gradients (10 atoms, 256 k-points, spin-polarised): 11 s on 4 vCPUs (AMD EPYC).", "Our DFT code, r²SCAN single point (10 atoms, 256 k-points, spin-polarised): 16 s on 4 vCPUs (AMD EPYC).", "Together these used 1.8 vCPU-minutes."]}}